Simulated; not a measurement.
{"formula": "MnTiF6", "space_group": "R-3", "property": "effective masses", "method": {"name": "r²SCAN+U without spin–orbit coupling or phonons, as the bare bands' conductivity masses, averaged over each edge's carriers at 300 K", "program": "The DFT code and BoltzTraP2 26.3.1"}, "notes": ["A carrier's mass is the harmonic mean over directions.", "The distance to the next band is the least at one k-point, among the states within 0.1 eV of the edge.", "The moments are held in their order, which a real crystal may have lost at 300 K. Another order, even of nearly the same energy, can halve or double a heavy mass.", "Values are capped at 50 mₑ. A heavier mass is only rough, and the interpolation's noise can make it far too light.", "These masses can depend strongly on the U, and with the same U two codes differed by a quarter in one of our tests. Real carriers in such a crystal may hop as small polarons, which are left out.", "The remaining notes are on the crystal's structure and ground state.", "In our tests on five chlorides and bromides, the gap in r²SCAN with a U was up to 1.5 eV too narrow. We have tested no fluoride, whose gap may be several eV too narrow.", "r²SCAN+U can choose the wrong magnetic order, or give one to a crystal that really has none."], "caution": "Some of these results are doubtful; see the notes after them.", "structure": {"cell": {"a": 5.291, "c": 13.864}, "sites": [["Mn", "3a", 0, 0, 0], ["Ti", "3b", 0, 0, 0.5], ["F", "18f", 0.0209, 0.4083, 0.245]], "relaxed_in": "r²SCAN+U (U = 1.7 eV on Mn and 1.4 eV on Ti)", "starting_structure": "a calculated one, made by putting other elements into a structure from the Materials Project or the Crystallography Open Database and relaxing it with the learned potential PET-OMat"}, "values": {"electron_mass_mₑ": "over 50", "electron_density_of_states_mass_mₑ": 33, "effective_density_of_conduction_states_at_300_K_per_cm3": 4.8e+21, "distance_to_the_next_conduction_band_of_its_spin_eV": 0.0, "hole_mass_mₑ": 14, "hole_masses_by_direction_mₑ": {"in the ab plane": 9.0, "along c": "over 50"}, "hole_density_of_states_mass_mₑ": 18, "effective_density_of_valence_states_at_300_K_per_cm3": 2e+21, "distance_to_the_next_valence_band_of_its_spin_eV": 0.06}, "ground_state": {"method": "r²SCAN+U", "program": "dft", "energy_above_hull_meV_per_atom": 0, "magnetic_order": "antiferromagnetic"}, "notes_on_the_results": {"notes": ["Electrons: 52 mₑ in all directions. Their density-of-states mass, with all bands and valleys, is 33.1 mₑ. At the edge's own wavevector, the next band of its spin lies 0.06 eV higher. Among the states within 0.1 eV of the edge, that vertical distance falls to zero.", "Holes: 9.04 mₑ in the ab plane and 1100 along c, with a harmonic mean of 13.5. Their density-of-states mass, with all bands and valleys, is 18.4 mₑ. At the edge's own wavevector, the next band of its spin lies 0.18 eV lower. Among the states within 0.1 eV of the edge, that vertical distance falls to about 0.06 eV.", "The magnetic cell is twice as large as the crystal's primitive cell. That folds the bands, so the next band can be the same one, brought from another wavevector.", "A check of the slopes at some points suggests that the interpolation makes the electrons about 14% too heavy."], "on_the_method": {"known_error": "We have no test on magnets or on bands as narrow as its electrons' and holes', whose masses depend strongly on the functional and the U, and whose real carriers often hop as small polarons."}}, "run_times": {"this_property": ["r²SCAN+U single point with band energies, 4 runs (16 atoms, 196 k-points, spin-polarised): from 13 s (bands at 46 k-points) to 43 s (bands at 320 k-points) on 16 vCPUs (AMD EPYC), summing to 2.0 min.", "BoltzTraP2, band interpolation and Boltzmann transport (16 atoms, 16 bands, 161 irreducible k-points): 7 s on 4 vCPUs (AMD EPYC).", "Together these used 32 vCPU-minutes."]}}